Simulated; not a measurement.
{"film": "amorphous SiBCN with 8% H", "gas": "H₂O", "method": "Plane-wave PAW DFT in VASP 6.6.1, at Γ, in fixed periodic cells with one neutral molecule or atom of the gas. The learned potential PET-MAD-S 1.6, with D3, proposed the sites and paths, and chose the optimiser's steps. Any structure here was then relaxed on r²SCAN+rVV10's own forces, with a cutoff of 400 eV and VASP's standard PAW datasets for most non-metals. Those settings also gave the vibrations, and leave multiple bonds such as N₂'s about 1% too long. Energies are single points at those structures, with more accurate datasets and a cutoff of 600 eV, in r²SCAN+rVV10, rev-vdW-DF2, PBE0-D3(BJ) and r²SCAN. The last lacks long-range dispersion, and any of them may prefer another site or path than the first's. Spin is assumed to be absent. Energies have no zero-point or thermal term, unless they say so.", "cells": "The film is modelled by 5 periodic cells, with no surface, which were chosen from 12 for a low energy and a wide gap. Each was built from chosen groups, with no dangling bond, by Wooten, Winer and Weaire's bond switching on our own rough springs, at a chosen 2.3 g/cm³, so its chemistry is assumed, and a deposited film has more defects. The learned potential PET-MAD-S 1.6 then relaxed each, with or without a brief anneal, and kept whichever of 20 or more local disturbances lowered it, and r²SCAN+rVV10 relaxed it to zero stress. Relaxing them broke a few bonds in four of the five, so their gaps may be those of defects. This case tried 5 of them, with their atoms relaxed again in VASP.", "check_against_measurements": "This case has no verdict of its own. r²SCAN+rVV10's medians, with zero-point energy, were compared with measurements by marks that were set beforehand. Plain, melt-quenched amorphous SiO₂ passes, against silica glass. For He, Ne, H₂, O₂, Ar and N₂ the barriers to diffusion are off by 0.11 eV (14%) on average, and the permeabilities, at 200 to 1,000 °C, by a factor of 5. With Kr too, the permeabilities' activation energies are off by 0.16 eV (19%). Ar's barriers are too high, and O₂'s and N₂'s too low. SiO₂ of ordinary density that was built by bond switching is too open: its permeabilities are about 30 times too high, and their activation energies just miss their mark of 25%. A looser set of four barriers to diffusion, whose real films may differ from these cells, is off by 44%, and misses its mark of 35%. He's in amorphous ZrSiO₄ is within 1%, and water's is too low by under 10% in SiO₂ and by about a quarter in porous SiCOH, but H₂'s in hydrogenated carbon is six times too high. Against membranes that probably have pores or defects, with no mark, the activation energies of He and H₂ in SiC:H are six to eight times too high, and in the most methylated SiCOH, He's is about 20% too high and CO₂'s a third of the measured one. So a deposited film may pass a gas far more easily than these cells do.", "known_errors": "These are of the barrier to permeation in r²SCAN+rVV10, with percentages of the values' mean size. A case's cells scatter by 0.42 eV (37%) on average, as a standard deviation, so a median of five is itself rough. In cells of 22 films, nearly all of light elements, eight k-points or single points in a second code (our DFT code) each moved it by under 0.01 eV (under 1%) on average. Relaxing at the final settings moved it by 0.02 eV (1%), mostly through one cell that fell by a fifth. In the learned potential, eight copies of the cell with one molecule lowered it by 0.04 eV (3%) on average, and by up to 0.12 eV, in the 20 that converged. A harder search from another seed gave the same value, to 0.03 eV, in 24 of 28 cells, a lower one in two, a higher one in one, and no path in one. ", "film_alone": {"atoms_in_a_cell": {"Si": 28, "B": 24, "N": 54, "C": 8, "H": 10}, "density_g_per_cm3": 2.39, "median_gap_at_Γ_eV": {"r²SCAN+rVV10": 2.67, "rev-vdW-DF2": 2.27, "PBE0-D3(BJ)": 4.09, "r²SCAN": 2.69}}, "definitions": "A cell's path is the lowest that was found on which the gas can go on without end, in any one direction, through the periodic film. A window is a narrow place between two voids, and a top is a maximum of the energy along a path. The barrier to permeation is the highest top's energy minus the free gas's, and is negative where the whole path lies below that. The barrier to diffusion is that top's energy minus the cell's lowest site's, for a gas that has come to equilibrium among the sites. The gas has to stay whole, with no new covalent bond, though it may bind to a metal's ion, and H₂O, NH₃, HF and H₂ to any cation. Nothing here includes pinholes, cracks, grain boundaries, pores wider than a cell or transport after a reaction, any of which can carry far more in a real film. The potential searched the windows, dropping any hop in which the gas reacts, and it alone shows that a path joins up. DFT converged those of its tops that could be the highest, and their rivals, and then relaxed to both sides of the highest. A ring is a loop of the film's bonds at that top. The gas is followed in straight lines from the top to the minima on both sides, and may cross the smallest ring well before or after the top, which counts only if that ring is still whole. A larger ring is also named if one was found around the gas at the top. A top's lowest vibration is taken for the one along the path, and is left out. The gas's vibrations are harmonic, with the film held. One whose force constant is negative or under 0.05 eV/Å² is listed as soft, and is raised to that wherever it's used. The film's strain energy is that of its atoms as they stand, with the gas taken away, minus the relaxed film's. Two of the film's atoms count as bonded up to 0.33 Å beyond their covalent radii's sum, but not a metal to a metal, Si or Ge, nor two cations that only share an edge. A bond is listed as broken or made only if their distance also changes by more than 0.5 Å.", "cells_with_a_value": 4, "doubts": ["Some of these results are doubtful; see the notes after them."], "median_barrier_to_permeation_eV": {"r²SCAN+rVV10": 0.24, "rev-vdW-DF2": 0.39, "PBE0-D3(BJ)": 0.24, "r²SCAN": 0.46}, "methods_with_dispersion_agree_on_that": {"on_the_sign": true, "spread_eV": 0.15, "as_a_percent_of_r²SCAN+rVV10's": 63}, "median_barrier_to_diffusion_eV": {"r²SCAN+rVV10": 1.42, "rev-vdW-DF2": 1.47, "PBE0-D3(BJ)": 1.43, "r²SCAN": 1.4}, "r²SCAN+rVV10's_medians_with_the_gas's_zero-point_energy_eV": {"permeation": 0.35, "diffusion": 1.41}, "rough_permeability": {"about": "By transition-state theory at each cell's highest top alone: (kT/h) × (q_top/q_gas) × exp(−E/kT) × L²/(3V) ÷ RT. E is the barrier to permeation with no zero-point energy, L the path's repeat and V the cell's volume. q_top is the partition function of the gas's vibrations there, less the lowest, and q_gas the free ideal gas's in a unit volume, both from the bottoms of their wells. Every method takes r²SCAN+rVV10's vibrations. For a dilute gas, the flux through a film is this times the difference in pressure, divided by the thickness. It leaves out other paths and tops, tunnelling, the film's own motion and any change in the film on heating. It's therefore uncertain by a power of ten at best, and by many where the barrier is high, the film is cold or the cells differ. At 25 °C the median cell's lowest site would be half full at about 1e-3 Pa, above which the gas isn't dilute and this may not hold.", "median_log10_of_mol_per_m_s_Pa": {"25 °C": {"r²SCAN+rVV10": -21.1, "rev-vdW-DF2": -23.7, "PBE0-D3(BJ)": -21.1, "r²SCAN": -24.9}, "200 °C": {"r²SCAN+rVV10": -19.1, "rev-vdW-DF2": -20.7, "PBE0-D3(BJ)": -19.2, "r²SCAN": -21.5}, "400 °C": {"r²SCAN+rVV10": -18.1, "rev-vdW-DF2": -19.2, "PBE0-D3(BJ)": -18.1, "r²SCAN": -19.8}}, "r²SCAN+rVV10's_in_each_cell": {"25 °C": [-21.8, -13.3, -31.0, -20.5], "200 °C": [-19.5, -14.1, -25.5, -18.8], "400 °C": [-18.2, -14.4, -22.7, -17.9]}}, "by_cell": {"cell 1": {"search": "The potential tried 71 windows and relaxed 17 hops among 37 sites, in 17,351 force calls. The path repeats after 11.1 Å. DFT was run at 3 of its 6 tops, and at 0 of rival paths.", "highest_top": {"energy_above_the_free_gas_eV": {"r²SCAN+rVV10": 0.29, "rev-vdW-DF2": 0.44, "PBE0-D3(BJ)": 0.29, "r²SCAN": 0.51}, "r²SCAN+rVV10": {"it_is": "a structure that was relaxed across the path, where the energy was still rising", "zero-point_energy_above_the_free_gas's_eV": 0.1, "gas's_wavenumbers_per_cm": [220, 260, 360, 490, 620, 1610, 3680, 3750], "gas's_bonds_Å": [0.971, 0.973], "nearest_contacts_Å": "O···H 2.06, H···N 2.17, O···Si 2.36, H···N 2.42, H···N 2.49, O···N 2.54", "gas's_Bader_charge": -0.01, "from_its_centre_to_the_untouched_film's_nearest_atom_Å": 2.17, "film's_largest_move_Å": "H 0.19", "film's_strain_energy_eV": 0.33, "film's_bonds_changed": "none", "gas's_atoms_from_its_centre_Å": "O -0.01 -0.05 -0.04; H 0.34 -0.01 0.86; H -0.19 0.88 -0.22", "film's_atoms_within_4_Å_of_that_centre": "H 1.66 -0.23 -1.25; Si -2.04 -1.23 -0.29; N 1.51 1.82 0.98; N -2.55 0.31 0.31; N -1.42 -1.13 -1.85; N -1.17 -2.38 0.59; N 2.61 0.13 -1.22; Si 2.70 1.57 -0.22; N -1.97 -0.55 2.52; B -2.73 0.37 1.74; H -1.39 2.74 1.19; B -1.89 -0.10 -2.71; N 0.70 -0.01 3.26; Si 1.54 1.38 2.70; H 1.15 -0.91 3.12; B -3.23 1.07 -0.69; N -0.77 3.39 0.70; Si -1.74 -2.19 2.19; Si 0.77 3.32 1.38; H 2.08 -1.83 -2.54; C -3.07 0.78 -2.23; B -1.33 -3.71 0.04"}}, "barrier_to_diffusion_eV": {"r²SCAN+rVV10": 1.39, "rev-vdW-DF2": 1.49, "PBE0-D3(BJ)": 1.49, "r²SCAN": 1.37}}, "cell 2": {"search": "The potential tried 71 windows and relaxed 62 hops among 35 sites, in 47,521 force calls. The path repeats after 11.1 Å. DFT was run at 1 of its 10 tops, and at 5 of rival paths.", "highest_top": {"energy_above_the_free_gas_eV": {"r²SCAN+rVV10": -0.19, "rev-vdW-DF2": -0.06, "PBE0-D3(BJ)": -0.13, "r²SCAN": 0.01}, "r²SCAN+rVV10": {"it_is": "a converged saddle", "zero-point_energy_above_the_free_gas's_eV": 0.09, "gas's_wavenumbers_per_cm": [140, 290, 320, 470, 610, 1600, 3640, 3730], "gas's_bonds_Å": [0.97, 0.973], "nearest_contacts_Å": "O···H 1.86, H···H 1.86, H···N 2.08, H···N 2.17, H···B 2.26, H···N 2.58", "gas's_Bader_charge": -0.02, "from_its_centre_to_the_untouched_film's_nearest_atom_Å": 1.78, "film's_largest_move_Å": "H 0.40", "film's_strain_energy_eV": 0.16, "film's_bonds_changed": "none", "gas's_atoms_from_its_centre_Å": "O 0.03 -0.05 -0.03; H -0.24 0.79 -0.44; H -0.17 0.05 0.91", "film's_atoms_within_4_Å_of_that_centre": "H 0.93 -1.56 -0.62; H -1.97 0.45 0.66; N -2.03 0.61 1.67; N 1.05 -2.21 -1.40; B 1.18 2.50 -0.82; N 1.99 1.51 -1.50; B 1.66 0.43 -2.40; N -0.23 2.81 -1.22; N -0.85 2.84 1.10; B -1.56 1.95 2.05; H -1.95 -2.93 -0.17; Si -0.43 -2.90 -1.98; B -1.11 3.38 -0.25; C 0.58 0.54 -3.54; B 2.02 -1.91 -2.40; Si -1.27 -0.03 -3.52; N -1.19 -1.74 -3.10; N 2.73 -0.60 -2.52; N 1.81 3.33 0.23; N -1.31 -3.55 -0.67; Si -2.98 -0.71 2.39; H -0.22 3.25 -2.15"}}, "barrier_to_diffusion_eV": {"r²SCAN+rVV10": 0.73, "rev-vdW-DF2": 0.78, "PBE0-D3(BJ)": 0.7, "r²SCAN": 0.72}, "the_step_across_that_top_in_r²SCAN+rVV10": {"gas's_move_Å": 3.6, "film's_largest_move_Å": 0.4, "smallest_ring_found_that_the_gas_passes_through": "Si₄B₅N₉", "top_above_the_minima_on_its_two_sides,_at_the_relaxations'_settings_eV": [0.5, 0.57]}}, "cell 3": {"search": "The potential tried 71 windows and relaxed 21 hops among 19 sites, in 18,540 force calls. The path repeats after 11.2 Å. DFT was run at 1 of its 5 tops, and at 3 of rival paths.", "highest_top": {"energy_above_the_free_gas_eV": {"r²SCAN+rVV10": 0.79, "rev-vdW-DF2": 0.99, "PBE0-D3(BJ)": 0.8, "r²SCAN": 1.01}, "r²SCAN+rVV10": {"it_is": "a converged saddle", "zero-point_energy_above_the_free_gas's_eV": 0.13, "gas's_wavenumbers_per_cm": [290, 410, 620, 750, 880, 1710, 3360, 3470], "gas's_bonds_Å": [0.978, 0.982], "nearest_contacts_Å": "H···N 1.64, H···N 1.71, H···H 1.73, H···H 1.89, H···B 2.15, H···B 2.25", "gas's_Bader_charge": -0.07, "from_its_centre_to_the_untouched_film's_nearest_atom_Å": 1.63, "film's_largest_move_Å": "H 0.64", "film's_strain_energy_eV": 0.51, "film's_bonds_changed": "none", "gas's_atoms_from_its_centre_Å": "O 0.07 0.00 -0.02; H -0.51 0.70 0.36; H -0.54 -0.76 0.00", "film's_atoms_within_4_Å_of_that_centre": "H 0.52 1.82 -0.74; H -1.35 0.22 1.79; N -1.77 1.04 1.36; B 1.99 -1.40 0.66; N 2.46 -0.44 -0.40; N -1.38 -2.15 -0.55; N 1.35 2.27 -0.36; B -0.04 -2.71 -0.76; C 0.98 -2.66 0.50; N -2.67 -0.11 -1.11; B -2.10 -1.33 -1.52; B -2.92 0.51 0.47; Si 2.75 1.33 -0.59; Si -1.23 2.38 2.30; N 2.74 -1.31 1.88; N -1.22 -2.77 2.11; N 0.15 1.79 3.27; B 0.15 -3.26 1.90; Si 1.10 3.57 0.71; Si -1.89 -3.29 0.59; N -3.58 -0.61 1.30; H -0.03 0.94 3.80; N -0.54 3.64 1.37; Si 3.49 -0.70 -1.74"}}, "barrier_to_diffusion_eV": {"r²SCAN+rVV10": 1.55, "rev-vdW-DF2": 1.63, "PBE0-D3(BJ)": 1.58, "r²SCAN": 1.54}, "the_step_across_that_top_in_r²SCAN+rVV10": {"gas's_move_Å": 4.0, "film's_largest_move_Å": 0.7, "smallest_ring_found_that_the_gas_passes_through": "Si₃B₄CN₆", "top_above_the_minima_on_its_two_sides,_at_the_relaxations'_settings_eV": [1.38, 0.89]}}, "cell 5": {"search": "The potential tried 71 windows and relaxed 30 hops among 37 sites, in 23,300 force calls. The path repeats after 11.5 Å. DFT was run at 3 of its 10 tops, and at 1 of rival paths.", "highest_top": {"energy_above_the_free_gas_eV": {"r²SCAN+rVV10": 0.18, "rev-vdW-DF2": 0.33, "PBE0-D3(BJ)": 0.18, "r²SCAN": 0.41}, "r²SCAN+rVV10": {"it_is": "a converged saddle", "zero-point_energy_above_the_free_gas's_eV": 0.13, "gas's_wavenumbers_per_cm": [250, 380, 470, 650, 800, 1590, 3550, 3630], "gas's_bonds_Å": [0.976, 0.979], "nearest_contacts_Å": "O···B 1.63, H···H 1.78, H···N 2.05, O···H 2.20, H···N 2.35, H···N 2.37", "gas's_Bader_charge": -0.02, "from_its_centre_to_the_untouched_film's_nearest_atom_Å": 1.7, "film's_largest_move_Å": "H 0.86", "film's_strain_energy_eV": 1.01, "film's_bonds_changed": "none", "gas's_atoms_from_its_centre_Å": "O -0.03 0.00 -0.06; H 0.68 0.61 0.24; H -0.17 -0.67 0.64", "film's_atoms_within_4_Å_of_that_centre": "B -1.42 0.84 -0.27; H -0.03 -1.01 -2.01; H 1.16 -1.33 1.63; N -1.05 1.68 -1.41; N -1.59 1.54 1.04; N -2.49 -0.23 -0.53; N 1.31 -2.06 0.93; N -0.86 -1.46 -2.38; Si -2.06 -1.79 -1.15; N -1.52 -2.57 0.33; H 2.70 0.85 -1.12; B -2.11 0.68 2.23; N 0.67 3.06 0.36; N 2.94 1.18 -0.18; N -1.92 -0.80 2.43; Si -0.04 3.03 -1.22; Si 0.00 -3.21 0.75; Si 2.25 2.80 -0.34; N 1.55 2.67 -1.93; B -1.63 2.14 -2.59; B -2.85 2.20 1.00; B 2.69 -2.48 0.99; Si -2.67 -2.14 1.63; H -1.56 -1.00 3.36; Si -3.96 0.06 0.28; H 0.62 -0.06 -3.94"}}, "barrier_to_diffusion_eV": {"r²SCAN+rVV10": 1.44, "rev-vdW-DF2": 1.44, "PBE0-D3(BJ)": 1.37, "r²SCAN": 1.42}, "the_step_across_that_top_in_r²SCAN+rVV10": {"gas's_move_Å": 0.5, "film's_largest_move_Å": 1.4, "top_above_the_minima_on_its_two_sides,_at_the_relaxations'_settings_eV": [0.21, 0.26]}}}, "notes_on_the_results": {"doubts": ["The gas broke up or bonded to the film in 212 of the learned potential's 762 relaxations to a site, and in r²SCAN+rVV10's runs at 2 of 31 sites and tops. Those runs are left out. Many starts force it into tight places, so that share isn't a likelihood. Such a reaction could hold it more tightly, or carry it through in another form. A path also has to go round any hop in which it reacts, which can make the barrier far higher.", "There is no value in cell 4. The learned potential found no endless path on which the gas that it was shown stays whole, so DFT had none to try.", "A cell with no path may be one of the higher ones, which would leave the medians too low.", "The relaxations from the two sides of cell 1's highest top ended in about the same place, so DFT hasn't shown what it joins.", "At cell 1's highest top, no saddle was accepted, and the energy was still rising along the proposed direction, so that value could be too low or too high.", "The search in cell 2 stopped at its limit, so a lower path is more likely to have been missed there.", "Across cell 5's highest top the gas's centre moves only 0.5 Å, so there it only turns or shifts, and a lower path may avoid that."]}, "run_times": ["r²SCAN+rVV10 relaxation and vibrations of the free gas, in VASP (3 atoms): 507 s on 16 vCPUs (Intel Xeon).", "single points in r²SCAN+rVV10, then rev-vdW-DF2, then r²SCAN, then PBE0-D3(BJ), in VASP, 15 runs (3 to 127 atoms): 158 to 1,584 s each on 16 vCPUs (AMD EPYC, Intel Xeon).", "r²SCAN+rVV10 relaxation of the film alone, in VASP, 6 runs (124 atoms): 172 to 447 s each on 16 vCPUs (AMD EPYC, Intel Xeon).", "the search for sites and paths with the learned potential PET-MAD-S 1.6, 5 runs (127 atoms): 1,980 to 10,692 s each on 16 vCPUs (AMD EPYC).", "r²SCAN+rVV10 relaxation of the gas at a site, in VASP, 14 runs (127 atoms): 144 to 531 s each on 16 vCPUs (AMD EPYC, Intel Xeon).", "r²SCAN+rVV10 search for the saddle at a top, in VASP, 17 runs (127 atoms): 328 to 1,606 s each on 16 vCPUs (AMD EPYC, Intel Xeon).", "r²SCAN+rVV10 relaxations from both sides of the highest top, in VASP, 4 runs (127 atoms): 808 to 2,203 s each on 16 vCPUs (AMD EPYC, Intel Xeon).", "single points in r²SCAN+rVV10, in VASP, 9 runs (124 atoms): 194 to 413 s each on 16 vCPUs (AMD EPYC, Intel Xeon).", "r²SCAN+rVV10 vibrations of the gas in the held film, in VASP, 9 runs (127 atoms): 633 to 1,219 s each on 16 vCPUs (AMD EPYC, Intel Xeon)."]}